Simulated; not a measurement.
{"material": "Be on GaAs(001)", "family": "semiconductors under one contact", "design": {"semiconductor": "GaAs", "face": "(001)", "contact": "Be"}, "name": "Be on GaAs(001)", "semiconductor": "GaAs", "semiconductor_face": "(001)", "contact": "Be", "contact_structure": "hcp", "contact_space_group": "P6_3/mmc", "spin": "none, so any magnetic order is left out", "terminating_element": null, "segregated_element": null, "method": "Periodic cells of alternating semiconductor and contact, each with two interfaces and its own orientation of the contact, which takes the strain. The learned potential PET-MAD chose each cell's endings and arrangement. Our DFT code then relaxed all but the semiconductor's middle in r²SCAN (PAW, 480 eV). A barrier joins r²SCAN's Fermi level to the bulk's HSE06 band edges through the electrostatic potential in that middle, with spin–orbit coupling in the valence edge. It and the interface energy are means of the cell's two interfaces. The interface energy is against the bulk semiconductor and the strained contact, whose strain energy is the learned potential's, at the chemical potentials given, which are in the middle of any range that is left free, and against the pure element for any added atoms. That with no reservoir has each cell at the potentials that favour it least, of those that the two crystals allow. A relaxation has settled once its forces are under 0.12 eV/Å and the next step promises under 0.03 eV, or once they are under 0.35 eV/Å and two steps have gained under 0.03 eV.", "check_against_measurements": {"summary": "The calculated electron barriers were compared with 84 published values, for cleanly laid metals and a few silicides on 16 semiconductors, and their difference between two semiconductors under one contact was 0.42 eV off (root mean square), or 0.38 eV without two partly finished cases. Diamond, SiC, GaN and ZnO were then set aside, as their barriers had been 0.6 to 1.2 eV off in separate checks of changing the contact, and on the other eleven it was 0.30 eV off, against 0.58 eV for predicting none, with barriers that were 0.16 eV too low on average, and nearly 0.4 eV on ZnS, ZnTe and CdTe. The difference between two contacts on one III–V crystal was worse than predicting none, and so was that between two nitrides or other such compounds on Si or Ge. On Ge, counting a later comparison, six of the seven contacts that were calculated under 0.35 eV measure 0.49 to 0.60. The ordered alloys, InAs, GaSb, AlSb, AlP, BP, BAs, BeTe, CdSe, the polar faces of CdS, compound contacts on any of these but Si and Ge, hole barriers, interface energies and the effect of changing the face are unchecked.", "properties": {"electron barrier": {"bar": "missed, with an error in a change of 0.42 eV, against a bar of 0.40 and 1.50 for predicting no change, once two partly finished cases are counted", "least_change_taken_as_resolved": "0.45 eV"}}, "failed": {"a barrier's change between two contacts on one III–V crystal": "an error in a change of 0.22 eV, against a bar of 0.40 and 0.17 for predicting no change", "a barrier's change between two nitrides or other such compounds on Si or Ge": "an error in a change of 0.36 eV, against a bar of 0.40 and 0.26 for predicting no change"}}, "notes": ["arsenic's chemical potential is against its layers as r²SCAN relaxed them, which lie much further apart than in grey arsenic", "every interface is clean and at 0 K; the search lets the outer 3 to 4 Å of each crystal mix, which for a reactive metal can take up most or all of the contact, as that may be only 11 Å thick", "the search is short and can miss the lowest arrangement, and the barriers have no image lowering or band bending", "the k-mesh is shifted to leave out the zone's centre, so states at a band's very edge aren't sampled; a negative barrier means that the Fermi level lies in the band, and its size is rough", "VASP supplied the band edges' small steps from the k-mesh to the true extrema, and the spin–orbit shift"], "caution": "Some of these results are doubtful; see the notes after them.", "electron_barrier_eV": 0.53, "hole_barrier_eV": 0.7, "hse06_band_gap_eV": 1.23, "interface_energy_J_per_m2": 1.6, "interface_energy_with_no_reservoir_J_per_m2": 1.81, "values_are": "means over the cells", "cells_without_a_result": 0, "barrier_standard_error_eV": 0.08, "barrier_standard_error_is": "from the 0.14 eV by which such a contact's cells usually scatter", "chemical_potentials_against_the_elements_eV": {"Ga": -0.45, "As": -0.45, "Be": 0.0}, "cells": [{"contact_face": "(10-11)", "contact_strains_percent": [1.2, -1.4], "area_angstrom2": 64.3, "formula": "As35Be115Ga32", "electron_barrier_eV": 0.66, "hole_barrier_eV": 0.56, "interface_energy_J_per_m2": 1.78, "rough_electron_barriers_at_the_semiconductors_upper_and_lower_faces_from_the_field_in_its_middle_eV": [0.56, 0.76], "k_mesh": [4, 4, 1], "largest_force_eV_per_angstrom": 0.055, "relaxation_settled": true, "thickest_mixed_layer_angstrom": 0.0, "contact_atoms": 115, "contact_atoms_over_3.6_angstrom_from_the_semiconductors": 79, "structure_from_the_learned_potential": {"lattice_angstrom": [[-8.019, 0.0, 0.0], [-4.01, -8.019, 0.0], [-1.371, 3.39, 38.438]], "species": ["Be", "Be", "Be", "Be", "Be", "Be", "Be", "Be", "Be", "Be", "Be", "Be", "Be", "Be", "Be", "Be", "Be", "Be", "Be", "Be", "Be", "Be", "Be", "Be", "Be", "Be", "Be", "Be", "Be", "As", "As", "As", "Ga", "Ga", "Ga", "Ga", "As", "As", "As", "As", "Ga", "Ga", "Ga", "Ga", "As", "As", "As", "As", "Ga", "Ga", "Ga", "Ga", "As", "As", "As", "As", "Ga", "Ga", "Ga", "Ga", "As", "As", "As", "As", "Ga", "Ga", "Ga", "Ga", "As", "As", "As", "As", "Ga", "Ga", "Ga", "Ga", "As", "As", "As", "As", "Ga", "Ga", "Ga", "Ga", "As", "As", "As", "As", "Ga", "Ga", "Ga", "Ga", "As", "As", "As", "As", "Be", "Be", "Be", "Be", "Be", "Be", "Be", "Be", "Be", "Be", "Be", "Be", "Be", "Be", "Be", "Be", "Be", "Be", "Be", "Be", "Be", "Be", "Be", "Be", "Be", "Be", "Be", "Be", "Be", "Be", "Be", "Be", "Be", "Be", "Be", "Be", "Be", "Be", "Be", "Be", "Be", "Be", "Be", "Be", "Be", "Be", "Be", "Be", "Be", "Be", "Be", "Be", "Be", "Be", "Be", "Be", "Be", "Be", "Be", "Be", "Be", "Be", "Be", "Be", "Be", "Be", "Be", "Be", "Be", "Be", "Be", "Be", "Be", "Be", "Be", "Be", "Be", "Be", "Be", "Be", "Be", "Be", "Be", "Be", "Be", "Be"], "cartesian_positions_angstrom": [[-5.954, -1.128, -14.885], [-5.957, -7.98, -14.861], [-5.956, -3.383, -14.852], [-9.971, -4.55, -14.851], [-9.954, -6.824, -14.862], [-5.942, -5.688, -14.847], [-1.93, -2.244, -14.807], [-7.792, -2.265, -14.583], [-3.789, -5.67, -14.58], [-7.797, -6.838, -14.582], [-11.803, -7.983, -14.559], [-3.788, -1.1, -14.551], [-7.805, -4.543, -14.524], [-3.785, -3.395, -14.498], [-9.073, -8.0, -13.164], [-5.006, -6.84, -13.123], [-5.015, -2.233, -13.104], [-9.02, -5.707, -13.087], [-0.974, -1.087, -13.091], [-9.036, -3.399, -13.04], [-5.033, -4.532, -13.042], [-10.892, -6.88, -12.901], [-6.869, -5.664, -12.87], [-6.881, -7.997, -12.855], [-6.846, -1.083, -12.849], [-6.882, -3.423, -12.832], [-2.876, -4.501, -12.811], [-2.851, -2.222, -12.766], [-4.082, -1.091, -11.365], [-3.995, -5.805, -11.296], [-8.014, -2.194, -11.286], [-7.982, -6.696, -11.193], [-2.271, -2.027, -10.138], [-5.766, -1.973, -10.069], [-10.044, -6.096, -9.772], [-5.993, -6.056, -9.766], [-2.004, -3.97, -8.578], [-5.994, -3.951, -8.556], [-1.962, -0.108, -8.502], [-6.072, -0.093, -8.447], [-8.013, -3.974, -7.132], [-3.998, -4.017, -7.109], [-8.013, -8.017, -7.106], [-0.02, -0.024, -7.021], [-4.013, -6.006, -5.668], [-8.017, -5.999, -5.704], [-8.021, -2.027, -5.647], [-4.006, -2.007, -5.683], [-6.015, -2.005, -4.253], [-2.005, -2.005, -4.253], [-6.015, -6.015, -4.253], [-10.024, -6.015, -4.253], [-6.015, 0.0, -2.835], [-2.005, 0.0, -2.835], [-6.015, -4.01, -2.835], [-2.005, -4.01, -2.835], [-4.01, -4.01, -1.418], [-8.019, -4.01, -1.418], [0.0, 0.0, -1.418], [-4.01, 0.0, -1.418], [-4.01, -2.005, 0.0], [-8.019, -2.005, 0.0], [-4.01, -6.015, 0.0], [-8.019, -6.015, 0.0], [-10.024, -6.015, 1.418], [-6.015, -6.015, 1.418], [-6.015, -2.005, 1.418], [-2.005, -2.005, 1.418], [-2.005, -4.01, 2.835], [-6.015, -4.01, 2.835], [-6.015, 0.0, 2.835], [-2.005, 0.0, 2.835], [-8.019, -8.019, 4.253], [-4.01, -8.019, 4.253], [-4.01, -4.01, 4.253], [-8.019, -4.01, 4.253], [-8.014, -6.017, 5.663], [-4.012, -6.018, 5.689], [-4.006, -2.003, 5.663], [-8.023, -2.002, 5.689], [-10.003, -6.035, 7.083], [-5.995, -1.977, 7.085], [-2.023, -2.005, 7.102], [-6.031, -6.007, 7.102], [-9.955, -4.032, 8.508], [-5.946, -3.982, 8.509], [-2.169, 0.002, 8.528], [-10.112, -8.016, 8.544], [-3.93, -4.083, 9.915], [-7.941, -3.928, 9.916], [-4.198, -8.016, 9.906], [-8.13, -8.016, 10.082], [-3.72, -2.16, 11.371], [-7.731, -5.85, 11.37], [-3.783, -6.088, 11.439], [-7.794, -1.923, 11.437], [-9.711, -6.808, 11.707], [-5.7, -1.205, 11.71], [-0.85, -1.117, 13.28], [-4.86, -6.9, 13.283], [-4.81, -4.65, 13.286], [-8.82, -3.369, 13.291], [-4.845, -2.323, 13.32], [-8.856, -5.693, 13.319], [-8.937, -8.017, 13.399], [-6.709, -5.73, 13.463], [-2.699, -2.29, 13.465], [-10.686, -6.85, 13.638], [-6.67, -8.018, 13.628], [-6.673, -1.171, 13.641], [-6.624, -3.455, 13.643], [-2.613, -4.563, 13.644], [-3.915, -3.446, 14.965], [-7.925, -4.576, 14.966], [-11.928, -8.021, 14.974], [-7.931, -6.871, 14.986], [-3.922, -1.149, 14.987], [-3.902, -5.723, 15.023], [-7.911, -2.299, 15.023], [-5.762, -6.85, 15.295], [-1.752, -1.171, 15.295], [-1.746, -3.409, 15.331], [-5.755, -4.613, 15.332], [-5.754, -2.298, 15.339], [-9.763, -5.724, 15.338], [-9.77, -8.02, 15.397], [-7.013, -5.736, 16.722], [-3.004, -4.578, 16.711], [-7.013, -3.446, 16.713], [-7.019, -8.022, 16.688], [-11.025, -6.868, 16.726], [-3.003, -2.286, 16.722], [-7.015, -1.155, 16.725], [-4.85, -5.738, 17.02], [-8.846, -4.583, 17.035], [-4.836, -3.44, 17.035], [-4.842, -8.021, 17.029], [-8.852, -6.867, 17.037], [-8.86, -2.284, 17.02], [-4.842, -1.157, 17.039], [-6.09, -6.877, 18.43], [-10.097, -5.73, 18.436], [-6.088, -4.591, 18.424], [-2.081, -1.147, 18.431], [-10.1, -8.022, 18.431], [-2.08, -3.433, 18.421], [-6.088, -2.296, 18.437], [-3.921, -6.876, 18.735], [-7.93, -5.733, 18.736], [-3.919, -4.586, 18.738], [-7.932, -1.15, 18.736], [-7.932, -8.022, 18.739], [-7.929, -3.438, 18.738], [-3.921, -2.292, 18.737], [-5.162, -8.024, 20.142], [-9.169, -6.88, 20.156], [-5.159, -5.734, 20.147], [-1.151, -2.292, 20.151], [-5.163, -1.147, 20.15], [-9.172, -4.586, 20.134], [-5.162, -3.441, 20.142], [-11.014, -8.028, 20.459], [-7.007, -6.879, 20.448], [-2.993, -5.732, 20.453], [-7.005, -2.294, 20.452], [-2.997, -1.143, 20.459], [-7.006, -4.59, 20.455], [-2.995, -3.441, 20.448], [-8.247, -1.152, 21.871], [-8.245, -8.018, 21.881], [-4.232, -6.88, 21.855], [-8.247, -3.441, 21.853], [-4.236, -2.297, 21.855], [-8.244, -5.737, 21.861], [-4.238, -4.589, 21.854], [-6.076, -1.15, 22.169], [-6.082, -8.023, 22.17], [-10.082, -6.886, 22.18], [-6.081, -3.443, 22.163], [-2.073, -2.292, 22.166], [-6.078, -5.74, 22.17], [-10.082, -4.587, 22.153]]}, "structure_relaxed_in_r2scan": {"lattice_angstrom": [[-8.019, 0.0, 0.0], [-4.01, -8.019, 0.0], [-1.385, 3.394, 38.405]], "species": ["Be", "Be", "Be", "Be", "Be", "Be", "Be", "Be", "Be", "Be", "Be", "Be", "Be", "Be", "Be", "Be", "Be", "Be", "Be", "Be", "Be", "Be", "Be", "Be", "Be", "Be", "Be", "Be", "Be", "As", "As", "As", "Ga", "Ga", "Ga", "Ga", "As", "As", "As", "As", "Ga", "Ga", "Ga", "Ga", "As", "As", "As", "As", "Ga", "Ga", "Ga", "Ga", "As", "As", "As", "As", "Ga", "Ga", "Ga", "Ga", "As", "As", "As", "As", "Ga", "Ga", "Ga", "Ga", "As", "As", "As", "As", "Ga", "Ga", "Ga", "Ga", "As", "As", "As", "As", "Ga", "Ga", "Ga", "Ga", "As", "As", "As", "As", "Ga", "Ga", "Ga", "Ga", "As", "As", "As", "As", "Be", "Be", "Be", "Be", "Be", "Be", "Be", "Be", "Be", "Be", "Be", "Be", "Be", "Be", "Be", "Be", "Be", "Be", "Be", "Be", "Be", "Be", "Be", "Be", "Be", "Be", "Be", "Be", "Be", "Be", "Be", "Be", "Be", "Be", "Be", "Be", "Be", "Be", "Be", "Be", "Be", "Be", "Be", "Be", "Be", "Be", "Be", "Be", "Be", "Be", "Be", "Be", "Be", "Be", "Be", "Be", "Be", "Be", "Be", "Be", "Be", "Be", "Be", "Be", "Be", "Be", "Be", "Be", "Be", "Be", "Be", "Be", "Be", "Be", "Be", "Be", "Be", "Be", "Be", "Be", "Be", "Be", "Be", "Be", "Be", "Be"], "cartesian_positions_angstrom": [[-5.956, -1.146, -14.879], [-5.973, -7.986, -14.869], [-5.973, -3.376, -14.852], [-9.989, -4.566, -14.846], [-9.966, -6.83, -14.868], [-5.949, -5.7, -14.847], [-1.939, -2.243, -14.811], [-7.809, -2.267, -14.587], [-3.798, -5.675, -14.577], [-7.809, -6.842, -14.589], [-11.816, -7.991, -14.552], [-3.793, -1.112, -14.58], [-7.817, -4.537, -14.516], [-3.795, -3.385, -14.511], [-9.074, -8.013, -13.178], [-5.02, -6.842, -13.161], [-5.005, -2.223, -13.132], [-9.031, -5.709, -13.13], [-0.985, -1.084, -13.114], [-9.047, -3.4, -13.068], [-5.046, -4.523, -13.069], [-10.902, -6.885, -12.928], [-6.879, -5.663, -12.897], [-6.874, -8.004, -12.891], [-6.855, -1.096, -12.895], [-6.889, -3.413, -12.858], [-2.888, -4.473, -12.831], [-2.86, -2.219, -12.813], [-4.07, -1.107, -11.38], [-3.986, -5.797, -11.31], [-7.988, -2.187, -11.281], [-7.992, -6.711, -11.199], [-2.315, -1.998, -10.165], [-5.709, -1.947, -10.05], [-10.049, -6.087, -9.753], [-5.994, -6.056, -9.763], [-2.0, -3.949, -8.575], [-5.989, -3.944, -8.548], [-1.944, -0.099, -8.483], [-6.058, -0.081, -8.412], [-8.012, -3.973, -7.135], [-3.991, -4.023, -7.11], [-7.996, -8.008, -7.094], [-0.012, -0.009, -7.011], [-4.011, -6.0, -5.654], [-8.016, -5.99, -5.692], [-8.019, -2.023, -5.644], [-4.003, -2.008, -5.678], [-6.015, -2.005, -4.253], [-2.005, -2.005, -4.253], [-6.015, -6.015, -4.253], [-10.024, -6.015, -4.253], [-6.015, 0.0, -2.835], [-2.005, 0.0, -2.835], [-6.015, -4.01, -2.835], [-2.005, -4.01, -2.835], [-4.01, -4.01, -1.418], [-8.019, -4.01, -1.418], [0.0, 0.0, -1.418], [-4.01, 0.0, -1.418], [-4.01, -2.005, 0.0], [-8.019, -2.005, 0.0], [-4.01, -6.015, 0.0], [-8.019, -6.015, 0.0], [-10.024, -6.015, 1.418], [-6.015, -6.015, 1.418], [-6.015, -2.005, 1.418], [-2.005, -2.005, 1.418], [-2.005, -4.01, 2.835], [-6.015, -4.01, 2.835], [-6.015, 0.0, 2.835], [-2.005, 0.0, 2.835], [-8.019, -8.019, 4.253], [-4.01, -8.019, 4.253], [-4.01, -4.01, 4.253], [-8.019, -4.01, 4.253], [-8.008, -6.012, 5.663], [-4.01, -6.01, 5.689], [-3.997, -2.005, 5.666], [-8.017, -2.006, 5.688], [-9.998, -6.022, 7.083], [-5.989, -1.988, 7.085], [-2.011, -2.01, 7.112], [-6.023, -6.002, 7.109], [-9.936, -4.027, 8.532], [-5.928, -3.985, 8.528], [-2.158, 0.005, 8.535], [-10.098, -8.012, 8.512], [-3.908, -4.068, 9.963], [-7.914, -3.933, 9.967], [-4.164, -8.014, 9.921], [-8.144, -8.017, 10.107], [-3.651, -2.136, 11.403], [-7.669, -5.87, 11.403], [-3.754, -6.09, 11.472], [-7.759, -1.906, 11.473], [-9.67, -6.864, 11.719], [-5.659, -1.154, 11.726], [-0.85, -1.102, 13.304], [-4.862, -6.903, 13.299], [-4.827, -4.63, 13.334], [-8.833, -3.383, 13.325], [-4.845, -2.336, 13.31], [-8.856, -5.676, 13.313], [-8.934, -8.024, 13.421], [-6.704, -5.733, 13.532], [-2.687, -2.284, 13.538], [-10.683, -6.853, 13.643], [-6.661, -8.024, 13.666], [-6.671, -1.178, 13.65], [-6.612, -3.47, 13.679], [-2.612, -4.545, 13.658], [-3.922, -3.444, 14.964], [-7.929, -4.578, 14.968], [-11.93, -8.02, 14.966], [-7.939, -6.867, 14.98], [-3.925, -1.15, 14.984], [-3.904, -5.717, 15.008], [-7.916, -2.297, 15.015], [-5.752, -6.84, 15.297], [-1.739, -1.181, 15.298], [-1.745, -3.409, 15.346], [-5.757, -4.618, 15.355], [-5.752, -2.291, 15.341], [-9.763, -5.725, 15.335], [-9.764, -8.018, 15.395], [-7.013, -5.732, 16.714], [-3.001, -4.581, 16.7], [-7.01, -3.439, 16.704], [-7.019, -8.022, 16.662], [-11.028, -6.87, 16.704], [-3.007, -2.283, 16.71], [-7.014, -1.143, 16.716], [-4.846, -5.736, 17.011], [-8.844, -4.579, 17.022], [-4.834, -3.435, 17.022], [-4.838, -8.022, 17.018], [-8.849, -6.872, 17.026], [-8.856, -2.286, 17.012], [-4.84, -1.153, 17.03], [-6.099, -6.879, 18.403], [-10.105, -5.724, 18.411], [-6.095, -4.591, 18.411], [-2.085, -1.145, 18.414], [-10.106, -8.023, 18.417], [-2.089, -3.435, 18.405], [-6.094, -2.293, 18.42], [-3.931, -6.879, 18.714], [-7.936, -5.742, 18.726], [-3.924, -4.586, 18.735], [-7.939, -1.155, 18.73], [-7.942, -8.026, 18.738], [-7.936, -3.444, 18.728], [-3.929, -2.299, 18.73], [-5.177, -8.025, 20.117], [-9.189, -6.884, 20.124], [-5.172, -5.73, 20.127], [-1.164, -2.295, 20.135], [-5.177, -1.146, 20.134], [-9.188, -4.59, 20.113], [-5.177, -3.445, 20.122], [-11.024, -8.029, 20.446], [-7.025, -6.886, 20.423], [-3.006, -5.746, 20.43], [-7.018, -2.297, 20.442], [-3.008, -1.15, 20.452], [-7.012, -4.592, 20.449], [-3.007, -3.443, 20.437], [-8.275, -1.157, 21.852], [-8.276, -8.02, 21.86], [-4.254, -6.879, 21.832], [-8.27, -3.444, 21.829], [-4.26, -2.3, 21.835], [-8.27, -5.744, 21.834], [-4.266, -4.6, 21.833], [-6.092, -1.151, 22.157], [-6.096, -8.021, 22.152], [-10.105, -6.888, 22.137], [-6.097, -3.443, 22.149], [-2.092, -2.299, 22.148], [-6.097, -5.752, 22.146], [-10.1, -4.598, 22.137]]}}, {"contact_face": "(0001)", "contact_strains_percent": [0.2, -3.6], "area_angstrom2": 64.3, "formula": "As28Be120Ga32", "electron_barrier_eV": 0.45, "hole_barrier_eV": 0.77, "interface_energy_J_per_m2": 1.5, "k_mesh": [4, 4, 1], "largest_force_eV_per_angstrom": 0.029, "relaxation_settled": true, "thickest_mixed_layer_angstrom": 0.0, "contact_atoms": 120, "contact_atoms_over_3.6_angstrom_from_the_semiconductors": 90, "structure_from_the_learned_potential": {"lattice_angstrom": [[8.019, 0.0, 0.0], [0.0, 8.019, 0.0], [0.644, -0.119, 36.567]], "species": ["Be", "Be", "Be", "Be", "Be", "Be", "Be", "Be", "Be", "Be", "Be", "Be", "Be", "Be", "Be", "Be", "Be", "Be", "Be", "Be", "Be", "Be", "Be", "Be", "Be", "Be", "Be", "Be", "Be", "Be", "Ga", "Ga", "Ga", "Ga", "As", "As", "As", "As", "Ga", "Ga", "Ga", "Ga", "As", "As", "As", "As", "Ga", "Ga", "Ga", "Ga", "As", "As", "As", "As", "Ga", "Ga", "Ga", "Ga", "As", "As", "As", "As", "Ga", "Ga", "Ga", "Ga", "As", "As", "As", "As", "Ga", "Ga", "Ga", "Ga", "As", "As", "As", "As", "Ga", "Ga", "Ga", "Ga", "As", "As", "As", "As", "Ga", "Ga", "Ga", "Ga", "Be", "Be", "Be", "Be", "Be", "Be", "Be", "Be", "Be", "Be", "Be", "Be", "Be", "Be", "Be", "Be", "Be", "Be", "Be", "Be", "Be", "Be", "Be", "Be", "Be", "Be", "Be", "Be", "Be", "Be", "Be", "Be", "Be", "Be", "Be", "Be", "Be", "Be", "Be", "Be", "Be", "Be", "Be", "Be", "Be", "Be", "Be", "Be", "Be", "Be", "Be", "Be", "Be", "Be", "Be", "Be", "Be", "Be", "Be", "Be", "Be", "Be", "Be", "Be", "Be", "Be", "Be", "Be", "Be", "Be", "Be", "Be", "Be", "Be", "Be", "Be", "Be", "Be", "Be", "Be", "Be", "Be", "Be", "Be", "Be", "Be", "Be", "Be", "Be", "Be"], "cartesian_positions_angstrom": [[0.963, 0.527, -13.827], [4.717, 7.485, -13.825], [6.327, 5.882, -13.821], [5.787, 3.757, -13.822], [1.52, 2.669, -13.82], [7.933, 4.269, -13.814], [4.187, 5.338, -13.816], [5.252, 1.602, -13.81], [2.046, 4.807, -13.814], [3.125, 1.064, -13.805], [2.581, 6.948, -13.808], [3.66, 3.198, -13.794], [6.852, 8.023, -13.798], [7.406, 2.128, -13.797], [0.445, 6.398, -13.789], [6.177, 2.551, -12.073], [1.87, 1.418, -12.073], [5.081, 6.269, -12.034], [1.344, 7.323, -12.022], [6.708, 4.66, -12.022], [2.967, 5.71, -12.022], [2.433, 3.575, -12.012], [5.614, 0.382, -12.008], [3.498, 7.849, -11.984], [4.568, 4.13, -11.982], [0.823, 5.178, -11.96], [7.235, 6.803, -11.965], [0.297, 3.042, -11.944], [7.754, 0.916, -11.933], [4.017, 1.981, -11.846], [2.103, 2.195, -9.983], [6.084, 5.822, -9.981], [1.95, 6.189, -9.982], [5.904, 1.798, -9.978], [2.003, 0.144, -8.542], [6.019, 3.85, -8.536], [6.007, 7.854, -8.528], [2.014, 4.157, -8.532], [3.998, 8.007, -7.085], [-0.001, 0.007, -7.094], [4.02, 4.02, -7.084], [0.004, 3.997, -7.091], [4.009, 6.013, -5.674], [4.01, 2.002, -5.688], [8.02, 6.012, -5.692], [8.02, 2.001, -5.678], [6.015, 2.005, -4.253], [6.015, 6.015, -4.253], [2.005, 2.005, -4.253], [2.005, 6.015, -4.253], [6.015, 4.01, -2.835], [6.015, 0.0, -2.835], [2.005, 4.01, -2.835], [2.005, 0.0, -2.835], [0.0, 0.0, -1.418], [0.0, 4.01, -1.418], [4.01, 0.0, -1.418], [4.01, 4.01, -1.418], [0.0, 2.005, 0.0], [0.0, 6.015, 0.0], [4.01, 2.005, 0.0], [4.01, 6.015, 0.0], [2.005, 6.015, 1.418], [2.005, 2.005, 1.418], [6.015, 6.015, 1.418], [6.015, 2.005, 1.418], [2.005, 0.0, 2.835], [2.005, 4.01, 2.835], [6.015, 0.0, 2.835], [6.015, 4.01, 2.835], [4.01, 4.01, 4.253], [4.01, 0.0, 4.253], [8.019, 4.01, 4.253], [8.019, 0.0, 4.253], [4.009, 6.015, 5.691], [4.006, 2.005, 5.675], [8.017, 6.014, 5.678], [8.015, 2.005, 5.688], [1.994, 6.022, 7.091], [5.999, 1.999, 7.086], [2.009, 2.02, 7.085], [6.022, 6.015, 7.093], [2.161, 0.012, 8.527], [5.854, 4.006, 8.532], [6.167, 8.022, 8.537], [1.849, 4.018, 8.538], [4.194, 7.949, 9.976], [0.201, 0.103, 9.98], [7.817, 3.928, 9.978], [3.818, 4.06, 9.981], [0.023, 2.034, 11.846], [6.982, 5.756, 11.936], [4.845, 5.231, 11.95], [1.088, 6.32, 11.932], [2.177, 2.558, 11.978], [3.22, 6.838, 11.966], [5.895, 1.485, 11.982], [1.623, 0.442, 12.003], [6.45, 3.621, 12.01], [5.363, 7.367, 12.02], [3.756, 0.972, 12.025], [2.699, 4.71, 12.02], [4.314, 3.087, 12.028], [0.586, 4.183, 12.067], [7.472, 7.899, 12.076], [3.623, 5.605, 13.789], [6.823, 2.39, 13.794], [1.999, 7.219, 13.799], [7.893, 6.664, 13.8], [0.939, 2.927, 13.806], [5.753, 6.136, 13.81], [0.402, 0.8, 13.812], [3.074, 3.469, 13.811], [5.216, 4.006, 13.815], [4.685, 1.863, 13.816], [7.354, 4.53, 13.82], [2.538, 1.334, 13.823], [4.14, 7.743, 13.823], [6.265, 0.263, 13.825], [1.476, 5.087, 13.827], [6.437, 3.617, 15.607], [4.297, 3.086, 15.61], [2.159, 2.553, 15.61], [0.02, 2.017, 15.591], [6.972, 5.755, 15.603], [4.832, 5.225, 15.6], [2.696, 4.688, 15.609], [0.557, 4.156, 15.611], [7.504, 7.895, 15.611], [5.364, 7.363, 15.61], [3.225, 6.826, 15.6], [1.087, 6.298, 15.607], [5.902, 1.482, 15.613], [3.763, 0.947, 15.61], [1.623, 0.414, 15.608], [5.216, 4.002, 17.391], [3.076, 3.467, 17.394], [0.937, 2.933, 17.39], [6.82, 2.397, 17.389], [5.75, 6.14, 17.39], [3.612, 5.606, 17.388], [1.473, 5.072, 17.394], [7.354, 4.536, 17.393], [6.284, 0.258, 17.394], [4.145, 7.745, 17.393], [2.007, 7.21, 17.39], [7.888, 6.675, 17.392], [4.68, 1.864, 17.395], [2.542, 1.328, 17.394], [0.403, 0.795, 17.391], [6.435, 3.619, 19.174], [4.297, 3.083, 19.178], [2.158, 2.549, 19.174], [0.019, 2.015, 19.175], [6.969, 5.757, 19.173], [4.83, 5.223, 19.174], [2.691, 4.687, 19.176], [0.554, 4.153, 19.178], [7.503, 7.896, 19.178], [5.365, 7.361, 19.174], [3.227, 6.827, 19.172], [1.088, 6.291, 19.179], [5.899, 1.48, 19.178], [3.76, 0.946, 19.179], [1.622, 0.411, 19.175], [5.213, 3.999, 20.955], [3.078, 3.465, 20.96], [0.94, 2.929, 20.963], [6.82, 2.397, 20.957], [5.748, 6.138, 20.957], [3.609, 5.605, 20.958], [1.471, 5.069, 20.967], [7.352, 4.538, 20.958], [6.282, 0.259, 20.96], [4.142, 7.742, 20.956], [2.007, 7.205, 20.959], [7.889, 6.676, 20.967], [4.679, 1.862, 20.977], [2.539, 1.325, 20.958], [0.397, 0.794, 20.961]]}, "structure_relaxed_in_r2scan": {"lattice_angstrom": [[8.019, 0.0, 0.0], [0.0, 8.019, 0.0], [0.646, -0.116, 36.56]], "species": ["Be", "Be", "Be", "Be", "Be", "Be", "Be", "Be", "Be", "Be", "Be", "Be", "Be", "Be", "Be", "Be", "Be", "Be", "Be", "Be", "Be", "Be", "Be", "Be", "Be", "Be", "Be", "Be", "Be", "Be", "Ga", "Ga", "Ga", "Ga", "As", "As", "As", "As", "Ga", "Ga", "Ga", "Ga", "As", "As", "As", "As", "Ga", "Ga", "Ga", "Ga", "As", "As", "As", "As", "Ga", "Ga", "Ga", "Ga", "As", "As", "As", "As", "Ga", "Ga", "Ga", "Ga", "As", "As", "As", "As", "Ga", "Ga", "Ga", "Ga", "As", "As", "As", "As", "Ga", "Ga", "Ga", "Ga", "As", "As", "As", "As", "Ga", "Ga", "Ga", "Ga", "Be", "Be", "Be", "Be", "Be", "Be", "Be", "Be", "Be", "Be", "Be", "Be", "Be", "Be", "Be", "Be", "Be", "Be", "Be", "Be", "Be", "Be", "Be", "Be", "Be", "Be", "Be", "Be", "Be", "Be", "Be", "Be", "Be", "Be", "Be", "Be", "Be", "Be", "Be", "Be", "Be", "Be", "Be", "Be", "Be", "Be", "Be", "Be", "Be", "Be", "Be", "Be", "Be", "Be", "Be", "Be", "Be", "Be", "Be", "Be", "Be", "Be", "Be", "Be", "Be", "Be", "Be", "Be", "Be", "Be", "Be", "Be", "Be", "Be", "Be", "Be", "Be", "Be", "Be", "Be", "Be", "Be", "Be", "Be", "Be", "Be", "Be", "Be", "Be", "Be"], "cartesian_positions_angstrom": [[0.966, 0.527, -13.837], [4.716, 7.487, -13.829], [6.332, 5.88, -13.824], [5.784, 3.759, -13.84], [1.518, 2.674, -13.827], [7.931, 4.266, -13.816], [4.193, 5.334, -13.826], [5.258, 1.602, -13.817], [2.047, 4.812, -13.825], [3.127, 1.064, -13.815], [2.582, 6.95, -13.824], [3.658, 3.199, -13.799], [6.853, 8.024, -13.812], [7.41, 2.124, -13.81], [0.45, 6.4, -13.803], [6.176, 2.552, -12.099], [1.877, 1.425, -12.098], [5.086, 6.273, -12.043], [1.348, 7.328, -12.032], [6.704, 4.654, -12.029], [2.971, 5.716, -12.038], [2.431, 3.588, -12.03], [5.622, 0.38, -12.027], [3.492, 7.855, -11.996], [4.568, 4.127, -11.993], [0.82, 5.18, -11.978], [7.245, 6.807, -11.982], [0.291, 3.044, -11.94], [7.76, 0.912, -11.94], [4.024, 1.986, -11.871], [2.077, 2.16, -10.005], [6.039, 5.86, -9.995], [1.952, 6.152, -9.996], [5.93, 1.842, -10.002], [2.001, 0.117, -8.536], [6.021, 3.883, -8.53], [6.008, 7.894, -8.523], [2.015, 4.124, -8.52], [4.002, 8.009, -7.091], [0.0, 0.005, -7.094], [4.019, 4.014, -7.087], [0.004, 4.002, -7.091], [4.01, 6.013, -5.664], [4.01, 2.001, -5.673], [8.02, 6.014, -5.675], [8.019, 2.003, -5.667], [6.015, 2.005, -4.253], [6.015, 6.015, -4.253], [2.005, 2.005, -4.253], [2.005, 6.015, -4.253], [6.015, 4.01, -2.835], [6.015, 0.0, -2.835], [2.005, 4.01, -2.835], [2.005, 0.0, -2.835], [0.0, 0.0, -1.418], [0.0, 4.01, -1.418], [4.01, 0.0, -1.418], [4.01, 4.01, -1.418], [0.0, 2.005, 0.0], [0.0, 6.015, 0.0], [4.01, 2.005, 0.0], [4.01, 6.015, 0.0], [2.005, 6.015, 1.418], [2.005, 2.005, 1.418], [6.015, 6.015, 1.418], [6.015, 2.005, 1.418], [2.005, 0.0, 2.835], [2.005, 4.01, 2.835], [6.015, 0.0, 2.835], [6.015, 4.01, 2.835], [4.01, 4.01, 4.253], [4.01, 0.0, 4.253], [8.019, 4.01, 4.253], [8.019, 0.0, 4.253], [4.011, 6.014, 5.674], [4.009, 2.005, 5.666], [8.02, 6.014, 5.667], [8.019, 2.004, 5.673], [2.001, 6.018, 7.092], [6.009, 1.997, 7.09], [2.01, 2.017, 7.092], [6.021, 6.014, 7.092], [2.129, 0.008, 8.522], [5.894, 4.002, 8.522], [6.142, 8.013, 8.534], [1.882, 4.019, 8.534], [4.162, 7.979, 9.997], [0.167, 0.043, 10.008], [7.858, 3.943, 10.007], [3.864, 4.047, 9.998], [0.017, 2.029, 11.879], [6.976, 5.761, 11.942], [4.843, 5.233, 11.976], [1.09, 6.312, 11.943], [2.166, 2.56, 11.998], [3.214, 6.828, 11.986], [5.895, 1.484, 11.995], [1.623, 0.433, 12.028], [6.435, 3.623, 12.036], [5.366, 7.367, 12.034], [3.749, 0.966, 12.04], [2.694, 4.704, 12.031], [4.305, 3.082, 12.044], [0.578, 4.174, 12.099], [7.468, 7.899, 12.104], [3.62, 5.602, 13.806], [6.821, 2.392, 13.803], [1.996, 7.219, 13.816], [7.897, 6.662, 13.811], [0.936, 2.924, 13.817], [5.754, 6.138, 13.818], [0.401, 0.793, 13.823], [3.07, 3.471, 13.826], [5.208, 4.005, 13.827], [4.688, 1.859, 13.829], [7.347, 4.533, 13.829], [2.534, 1.335, 13.828], [4.14, 7.738, 13.825], [6.262, 0.269, 13.844], [1.477, 5.085, 13.84], [6.436, 3.618, 15.609], [4.295, 3.09, 15.61], [2.156, 2.553, 15.606], [0.018, 2.021, 15.598], [6.967, 5.757, 15.6], [4.833, 5.227, 15.603], [2.696, 4.69, 15.61], [0.554, 4.156, 15.61], [7.504, 7.897, 15.612], [5.365, 7.363, 15.609], [3.223, 6.83, 15.601], [1.091, 6.301, 15.607], [5.903, 1.485, 15.612], [3.759, 0.946, 15.607], [1.625, 0.415, 15.61], [5.213, 4.003, 17.391], [3.076, 3.47, 17.394], [0.938, 2.936, 17.392], [6.816, 2.398, 17.387], [5.75, 6.143, 17.389], [3.609, 5.605, 17.387], [1.473, 5.074, 17.394], [7.353, 4.537, 17.392], [6.282, 0.263, 17.395], [4.145, 7.746, 17.393], [2.003, 7.212, 17.39], [7.888, 6.678, 17.391], [4.681, 1.866, 17.395], [2.54, 1.332, 17.39], [0.402, 0.793, 17.391], [6.435, 3.622, 19.168], [4.299, 3.088, 19.176], [2.159, 2.55, 19.169], [0.021, 2.016, 19.171], [6.967, 5.757, 19.168], [4.832, 5.223, 19.17], [2.693, 4.691, 19.172], [0.553, 4.153, 19.175], [7.504, 7.9, 19.174], [5.365, 7.363, 19.17], [3.227, 6.83, 19.167], [1.092, 6.294, 19.175], [5.902, 1.483, 19.174], [3.76, 0.947, 19.173], [1.623, 0.414, 19.17], [5.212, 4.001, 20.951], [3.08, 3.47, 20.955], [0.94, 2.935, 20.962], [6.818, 2.402, 20.951], [5.75, 6.144, 20.955], [3.606, 5.608, 20.952], [1.471, 5.072, 20.961], [7.352, 4.538, 20.954], [6.282, 0.261, 20.953], [4.144, 7.748, 20.956], [2.006, 7.208, 20.952], [7.887, 6.682, 20.96], [4.678, 1.867, 20.967], [2.539, 1.331, 20.952], [0.396, 0.793, 20.957]]}}, {"contact_face": "(0001)", "contact_strains_percent": [2.2, -3.4], "area_angstrom2": 96.5, "formula": "As42Be176Ga48", "electron_barrier_eV": 0.47, "hole_barrier_eV": 0.75, "interface_energy_J_per_m2": 1.54, "k_mesh": [4, 2, 1], "largest_force_eV_per_angstrom": 0.035, "relaxation_settled": true, "thickest_mixed_layer_angstrom": 0.0, "contact_atoms": 176, "contact_atoms_over_3.6_angstrom_from_the_semiconductors": 132, "structure_from_the_learned_potential": {"lattice_angstrom": [[8.019, 0.0, 0.0], [0.0, 12.029, 0.0], [1.341, -4.965, 36.562]], "species": ["Be", "Be", "Be", "Be", "Be", "Be", "Be", "Be", "Be", "Be", "Be", "Be", "Be", "Be", "Be", "Be", "Be", "Be", "Be", "Be", "Be", "Be", "Be", "Be", "Be", "Be", "Be", "Be", "Be", "Be", "Be", "Be", "Be", "Be", "Be", "Be", "Be", "Be", "Be", "Be", "Be", "Be", "Be", "Be", "Ga", "Ga", "Ga", "Ga", "Ga", "Ga", "As", "As", "As", "As", "As", "As", "Ga", "Ga", "Ga", "Ga", "Ga", "Ga", "As", "As", "As", "As", "As", "As", "Ga", "Ga", "Ga", "Ga", "Ga", "Ga", "As", "As", "As", "As", "As", "As", "Ga", "Ga", "Ga", "Ga", "Ga", "Ga", "As", "As", "As", "As", "As", "As", "Ga", "Ga", "Ga", "Ga", "Ga", "Ga", "As", "As", "As", "As", "As", "As", "Ga", "Ga", "Ga", "Ga", "Ga", "Ga", "As", "As", "As", "As", "As", "As", "Ga", "Ga", "Ga", "Ga", "Ga", "Ga", "As", "As", "As", "As", "As", "As", "Ga", "Ga", "Ga", "Ga", "Ga", "Ga", "Be", "Be", "Be", "Be", "Be", "Be", "Be", "Be", "Be", "Be", "Be", "Be", "Be", "Be", "Be", "Be", "Be", "Be", "Be", "Be", "Be", "Be", "Be", "Be", "Be", "Be", "Be", "Be", "Be", "Be", "Be", "Be", "Be", "Be", "Be", "Be", "Be", "Be", "Be", "Be", "Be", "Be", "Be", "Be", "Be", "Be", "Be", "Be", "Be", "Be", "Be", "Be", "Be", "Be", "Be", "Be", "Be", "Be", "Be", "Be", "Be", "Be", "Be", "Be", "Be", "Be", "Be", "Be", "Be", "Be", "Be", "Be", "Be", "Be", "Be", "Be", "Be", "Be", "Be", "Be", "Be", "Be", "Be", "Be", "Be", "Be", "Be", "Be", "Be", "Be", "Be", "Be", "Be", "Be", "Be", "Be", "Be", "Be", "Be", "Be", "Be", "Be", "Be", "Be", "Be", "Be", "Be", "Be", "Be", "Be", "Be", "Be", "Be", "Be", "Be", "Be", "Be", "Be", "Be", "Be", "Be", "Be", "Be", "Be", "Be", "Be", "Be", "Be", "Be", "Be", "Be", "Be"], "cartesian_positions_angstrom": [[0.877, 0.487, -13.82], [5.993, 9.785, -13.817], [1.611, 8.689, -13.815], [5.266, 7.613, -13.818], [2.347, 10.886, -13.814], [1.626, 2.677, -13.814], [3.812, 9.24, -13.812], [5.992, 3.792, -13.815], [6.73, 5.962, -13.811], [0.165, 4.314, -13.81], [5.259, 1.581, -13.808], [4.529, 5.41, -13.809], [2.355, 4.864, -13.808], [4.535, 11.42, -13.807], [3.078, 7.051, -13.802], [6.718, 11.985, -13.8], [7.462, 2.128, -13.799], [3.089, 1.038, -13.796], [0.89, 6.492, -13.795], [7.456, 8.147, -13.794], [3.816, 3.216, -13.791], [0.163, 10.317, -13.784], [6.225, 2.536, -12.075], [5.464, 6.337, -12.072], [2.561, 9.588, -12.063], [1.808, 1.364, -12.065], [1.829, 7.409, -12.031], [6.941, 10.72, -12.015], [1.096, 11.239, -12.014], [2.577, 3.585, -12.012], [6.201, 8.516, -12.017], [6.939, 4.688, -12.011], [1.1, 5.202, -12.007], [5.456, 0.304, -12.001], [4.021, 7.964, -11.984], [3.297, 11.776, -11.983], [4.75, 4.152, -11.98], [4.733, 10.141, -11.977], [3.295, 5.778, -11.966], [0.386, 3.028, -11.952], [7.645, 0.869, -11.945], [7.672, 6.864, -11.913], [0.374, 9.064, -11.906], [4.013, 1.947, -11.848], [2.105, 2.198, -9.994], [1.912, 6.173, -9.987], [5.886, 1.79, -9.987], [1.935, 10.192, -9.977], [6.1, 5.83, -9.977], [6.078, 9.841, -9.981], [2.002, 0.144, -8.545], [6.023, 3.849, -8.54], [1.994, 8.149, -8.54], [2.012, 4.149, -8.53], [6.036, 7.869, -8.532], [6.006, 11.867, -8.524], [4.011, 8.015, -7.103], [0.0, 0.008, -7.093], [0.002, 3.991, -7.089], [4.025, 4.023, -7.086], [3.993, 12.012, -7.082], [0.006, 8.018, -7.073], [4.01, 2.003, -5.69], [4.012, 6.02, -5.68], [4.008, 10.011, -5.682], [8.02, 1.999, -5.676], [8.021, 6.003, -5.683], [8.02, 10.029, -5.682], [6.015, 10.024, -4.253], [6.015, 2.005, -4.253], [6.015, 6.015, -4.253], [2.005, 10.024, -4.253], [2.005, 2.005, -4.253], [2.005, 6.015, -4.253], [6.015, 0.0, -2.835], [6.015, 4.01, -2.835], [6.015, 8.019, -2.835], [2.005, 12.029, -2.835], [2.005, 4.01, -2.835], [2.005, 8.019, -2.835], [0.0, 8.019, -1.418], [0.0, 0.0, -1.418], [0.0, 4.01, -1.418], [4.01, 8.019, -1.418], [4.01, 0.0, -1.418], [4.01, 4.01, -1.418], [0.0, 10.024, 0.0], [0.0, 2.005, 0.0], [0.0, 6.015, 0.0], [4.01, 10.024, 0.0], [4.01, 2.005, 0.0], [4.01, 6.015, 0.0], [2.005, 6.015, 1.418], [2.005, 10.024, 1.418], [2.005, 2.005, 1.418], [6.015, 6.015, 1.418], [6.015, 10.024, 1.418], [6.015, 2.005, 1.418], [2.005, 8.019, 2.835], [2.005, 12.029, 2.835], [2.005, 4.01, 2.835], [6.015, 8.019, 2.835], [6.015, 12.029, 2.835], [6.015, 4.01, 2.835], [4.01, 4.01, 4.253], [4.01, 8.019, 4.253], [4.01, 0.0, 4.253], [8.019, 4.01, 4.253], [8.019, 8.019, 4.253], [8.019, 0.0, 4.253], [3.971, 6.015, 5.689], [4.009, 10.024, 5.668], [4.041, 2.003, 5.688], [7.974, 6.013, 5.679], [8.019, 10.023, 5.684], [8.058, 2.007, 5.681], [2.016, 10.034, 7.078], [6.001, 10.017, 7.078], [6.061, 2.021, 7.084], [1.946, 5.999, 7.084], [5.971, 6.035, 7.1], [2.042, 1.994, 7.101], [6.183, 12.026, 8.509], [1.84, 8.026, 8.512], [6.011, 4.023, 8.544], [2.17, 12.016, 8.544], [2.002, 4.002, 8.551], [5.849, 8.036, 8.551], [4.241, 0.049, 9.975], [0.178, 11.895, 9.973], [7.845, 8.155, 9.973], [3.778, 7.954, 9.983], [8.01, 3.997, 9.987], [4.008, 4.046, 10.0], [3.694, 5.924, 11.876], [4.405, 2.105, 11.878], [5.138, 10.307, 11.945], [2.964, 9.731, 11.951], [1.495, 5.364, 11.976], [0.782, 9.205, 11.972], [6.602, 2.63, 11.98], [5.87, 0.471, 11.986], [7.316, 10.832, 11.979], [2.219, 1.535, 11.997], [2.239, 7.55, 12.001], [5.884, 6.457, 12.0], [1.49, 11.388, 12.018], [6.612, 8.654, 12.022], [0.047, 7.001, 12.014], [0.042, 1.016, 12.022], [0.776, 3.182, 12.043], [5.162, 4.3, 12.043], [7.33, 4.829, 12.05], [2.94, 3.716, 12.054], [4.452, 8.126, 12.089], [3.653, 11.92, 12.093], [7.555, 9.556, 13.795], [6.075, 11.207, 13.798], [2.443, 6.271, 13.802], [5.348, 2.991, 13.802], [3.167, 2.439, 13.806], [4.624, 6.807, 13.807], [3.9, 10.636, 13.807], [0.26, 5.73, 13.811], [6.813, 7.373, 13.813], [1.711, 10.099, 13.811], [4.628, 0.82, 13.814], [6.813, 1.354, 13.817], [0.986, 7.918, 13.817], [3.901, 4.637, 13.819], [1.706, 4.094, 13.824], [0.981, 1.899, 13.825], [3.17, 8.456, 13.824], [7.537, 3.534, 13.827], [2.422, 0.261, 13.829], [0.248, 11.741, 13.825], [5.367, 9.027, 13.832], [6.086, 5.186, 13.837], [5.89, 6.469, 15.615], [3.701, 5.916, 15.596], [1.514, 5.374, 15.611], [7.347, 4.826, 15.614], [6.619, 8.653, 15.61], [4.431, 8.106, 15.614], [2.244, 7.557, 15.609], [0.056, 7.012, 15.61], [5.157, 10.298, 15.608], [2.972, 9.743, 15.605], [0.783, 9.199, 15.602], [5.885, 0.452, 15.608], [3.699, 11.933, 15.614], [1.51, 11.386, 15.614], [7.342, 10.838, 15.602], [6.614, 2.637, 15.611], [4.426, 2.092, 15.597], [2.241, 1.544, 15.616], [0.053, 0.998, 15.612], [5.158, 4.279, 15.614], [2.971, 3.73, 15.614], [0.783, 3.186, 15.616], [4.62, 6.819, 17.391], [2.435, 6.271, 17.392], [0.246, 5.726, 17.394], [6.079, 5.178, 17.398], [5.35, 9.005, 17.397], [3.164, 8.458, 17.394], [0.977, 7.912, 17.393], [6.809, 7.366, 17.396], [3.891, 10.646, 17.392], [1.705, 10.098, 17.392], [7.538, 9.552, 17.389], [4.62, 0.804, 17.393], [2.433, 0.256, 17.397], [0.246, 11.739, 17.395], [6.079, 11.193, 17.391], [5.348, 2.99, 17.391], [3.162, 2.444, 17.394], [0.974, 1.897, 17.398], [6.808, 1.349, 17.394], [3.892, 4.632, 17.393], [1.705, 4.085, 17.398], [7.536, 3.538, 17.396], [5.884, 6.464, 19.178], [3.697, 5.917, 19.173], [1.51, 5.37, 19.181], [7.342, 4.824, 19.177], [6.613, 8.651, 19.178], [4.426, 8.105, 19.182], [2.239, 7.558, 19.177], [0.052, 7.011, 19.179], [5.155, 10.29, 19.18], [2.968, 9.743, 19.174], [0.78, 9.198, 19.176], [5.884, 0.45, 19.176], [3.697, 11.931, 19.179], [1.51, 11.385, 19.18], [7.342, 10.838, 19.175], [6.613, 2.636, 19.176], [4.426, 2.089, 19.174], [2.238, 1.541, 19.18], [0.051, 0.996, 19.178], [5.154, 4.277, 19.178], [2.968, 3.73, 19.179], [0.781, 3.184, 19.183], [4.616, 6.815, 20.96], [2.43, 6.268, 20.961], [0.244, 5.725, 20.964], [6.076, 5.175, 20.962], [5.347, 9.003, 20.977], [3.16, 8.456, 20.958], [0.968, 7.912, 20.962], [6.803, 7.363, 20.962], [3.89, 10.642, 20.96], [1.704, 10.095, 20.964], [7.534, 9.551, 20.957], [4.617, 0.803, 20.963], [2.432, 0.255, 20.965], [0.243, 11.739, 20.958], [6.074, 11.191, 20.96], [5.344, 2.987, 20.957], [3.16, 2.44, 20.96], [0.974, 1.896, 20.971], [6.805, 1.348, 20.956], [3.888, 4.629, 20.957], [1.7, 4.084, 20.971], [7.534, 3.537, 20.958]]}, "structure_relaxed_in_r2scan": {"lattice_angstrom": [[8.019, 0.0, 0.0], [0.0, 12.029, 0.0], [1.336, -4.971, 36.569]], "species": ["Be", "Be", "Be", "Be", "Be", "Be", "Be", "Be", "Be", "Be", "Be", "Be", "Be", "Be", "Be", "Be", "Be", "Be", "Be", "Be", "Be", "Be", "Be", "Be", "Be", "Be", "Be", "Be", "Be", "Be", "Be", "Be", "Be", "Be", "Be", "Be", "Be", "Be", "Be", "Be", "Be", "Be", "Be", "Be", "Ga", "Ga", "Ga", "Ga", "Ga", "Ga", "As", "As", "As", "As", "As", "As", "Ga", "Ga", "Ga", "Ga", "Ga", "Ga", "As", "As", "As", "As", "As", "As", "Ga", "Ga", "Ga", "Ga", "Ga", "Ga", "As", "As", "As", "As", "As", "As", "Ga", "Ga", "Ga", "Ga", "Ga", "Ga", "As", "As", "As", "As", "As", "As", "Ga", "Ga", "Ga", "Ga", "Ga", "Ga", "As", "As", "As", "As", "As", "As", "Ga", "Ga", "Ga", "Ga", "Ga", "Ga", "As", "As", "As", "As", "As", "As", "Ga", "Ga", "Ga", "Ga", "Ga", "Ga", "As", "As", "As", "As", "As", "As", "Ga", "Ga", "Ga", "Ga", "Ga", "Ga", "Be", "Be", "Be", "Be", "Be", "Be", "Be", "Be", "Be", "Be", "Be", "Be", "Be", "Be", "Be", "Be", "Be", "Be", "Be", "Be", "Be", "Be", "Be", "Be", "Be", "Be", "Be", "Be", "Be", "Be", "Be", "Be", "Be", "Be", "Be", "Be", "Be", "Be", "Be", "Be", "Be", "Be", "Be", "Be", "Be", "Be", "Be", "Be", "Be", "Be", "Be", "Be", "Be", "Be", "Be", "Be", "Be", "Be", "Be", "Be", "Be", "Be", "Be", "Be", "Be", "Be", "Be", "Be", "Be", "Be", "Be", "Be", "Be", "Be", "Be", "Be", "Be", "Be", "Be", "Be", "Be", "Be", "Be", "Be", "Be", "Be", "Be", "Be", "Be", "Be", "Be", "Be", "Be", "Be", "Be", "Be", "Be", "Be", "Be", "Be", "Be", "Be", "Be", "Be", "Be", "Be", "Be", "Be", "Be", "Be", "Be", "Be", "Be", "Be", "Be", "Be", "Be", "Be", "Be", "Be", "Be", "Be", "Be", "Be", "Be", "Be", "Be", "Be", "Be", "Be", "Be", "Be"], "cartesian_positions_angstrom": [[0.888, 0.491, -13.825], [6.005, 9.791, -13.814], [1.62, 8.698, -13.819], [5.276, 7.624, -13.821], [2.357, 10.899, -13.815], [1.635, 2.692, -13.816], [3.824, 9.245, -13.804], [6.0, 3.803, -13.82], [6.747, 5.967, -13.806], [0.174, 4.318, -13.805], [5.274, 1.582, -13.806], [4.54, 5.411, -13.806], [2.362, 4.875, -13.808], [4.547, 11.432, -13.799], [3.09, 7.061, -13.803], [6.725, 11.995, -13.802], [7.48, 2.134, -13.796], [3.101, 1.048, -13.788], [0.9, 6.503, -13.798], [7.466, 8.156, -13.786], [3.826, 3.225, -13.779], [0.174, 10.328, -13.787], [6.219, 2.54, -12.094], [5.455, 6.343, -12.08], [2.558, 9.589, -12.078], [1.799, 1.369, -12.088], [1.823, 7.424, -12.039], [6.94, 10.726, -12.023], [1.079, 11.245, -12.01], [2.563, 3.597, -12.018], [6.191, 8.505, -12.023], [6.934, 4.679, -12.005], [1.092, 5.205, -12.017], [5.457, 0.3, -12.009], [4.012, 7.964, -11.98], [3.278, 11.782, -11.979], [4.751, 4.148, -11.98], [4.72, 10.148, -11.969], [3.295, 5.784, -11.972], [0.373, 3.034, -11.936], [7.643, 0.864, -11.937], [7.669, 6.871, -11.917], [0.366, 9.065, -11.917], [4.009, 1.957, -11.854], [2.116, 2.158, -10.013], [1.924, 6.142, -10.002], [5.883, 1.83, -10.006], [1.951, 10.154, -9.989], [6.059, 5.864, -9.987], [6.042, 9.876, -9.992], [2.005, 0.117, -8.535], [6.014, 3.876, -8.531], [1.997, 8.119, -8.523], [2.008, 4.119, -8.523], [6.025, 7.9, -8.519], [6.005, 11.902, -8.518], [4.01, 8.012, -7.096], [0.002, 0.008, -7.097], [-0.0, 3.99, -7.095], [4.016, 4.017, -7.088], [3.999, 12.013, -7.085], [0.003, 8.016, -7.077], [4.009, 2.002, -5.674], [4.011, 6.015, -5.666], [4.007, 10.013, -5.668], [8.019, 2.0, -5.665], [8.02, 6.002, -5.672], [8.019, 10.03, -5.672], [6.015, 10.024, -4.253], [6.015, 2.005, -4.253], [6.015, 6.015, -4.253], [2.005, 10.024, -4.253], [2.005, 2.005, -4.253], [2.005, 6.015, -4.253], [6.015, 0.0, -2.835], [6.015, 4.01, -2.835], [6.015, 8.019, -2.835], [2.005, 12.029, -2.835], [2.005, 4.01, -2.835], [2.005, 8.019, -2.835], [0.0, 8.019, -1.418], [0.0, 0.0, -1.418], [0.0, 4.01, -1.418], [4.01, 8.019, -1.418], [4.01, 0.0, -1.418], [4.01, 4.01, -1.418], [0.0, 10.024, 0.0], [0.0, 2.005, 0.0], [0.0, 6.015, 0.0], [4.01, 10.024, 0.0], [4.01, 2.005, 0.0], [4.01, 6.015, 0.0], [2.005, 6.015, 1.418], [2.005, 10.024, 1.418], [2.005, 2.005, 1.418], [6.015, 6.015, 1.418], [6.015, 10.024, 1.418], [6.015, 2.005, 1.418], [2.005, 8.019, 2.835], [2.005, 12.029, 2.835], [2.005, 4.01, 2.835], [6.015, 8.019, 2.835], [6.015, 12.029, 2.835], [6.015, 4.01, 2.835], [4.01, 4.01, 4.253], [4.01, 8.019, 4.253], [4.01, 0.0, 4.253], [8.019, 4.01, 4.253], [8.019, 8.019, 4.253], [8.019, 0.0, 4.253], [3.987, 6.015, 5.674], [4.013, 10.024, 5.66], [4.037, 2.005, 5.673], [7.992, 6.013, 5.669], [8.023, 10.024, 5.671], [8.051, 2.007, 5.668], [2.018, 10.032, 7.082], [6.01, 10.019, 7.082], [6.054, 2.017, 7.086], [1.971, 6.005, 7.087], [5.99, 6.025, 7.096], [2.036, 1.999, 7.093], [6.145, 12.028, 8.505], [1.893, 8.022, 8.507], [6.021, 4.018, 8.534], [2.135, 12.022, 8.529], [2.017, 4.002, 8.534], [5.898, 8.031, 8.532], [4.186, 0.039, 9.993], [0.139, 11.95, 9.986], [7.901, 8.097, 9.986], [3.853, 7.949, 10.0], [8.032, 4.005, 9.993], [4.023, 4.004, 10.015], [3.692, 5.926, 11.883], [4.405, 2.104, 11.882], [5.144, 10.308, 11.947], [2.966, 9.742, 11.95], [1.5, 5.368, 11.978], [0.788, 9.216, 11.987], [6.604, 2.636, 11.986], [5.882, 0.467, 12.006], [7.313, 10.828, 11.99], [2.225, 1.535, 11.993], [2.234, 7.559, 12.014], [5.885, 6.47, 11.996], [1.506, 11.392, 12.025], [6.61, 8.661, 12.024], [0.044, 6.999, 12.025], [0.044, 1.022, 12.029], [0.783, 3.183, 12.045], [5.169, 4.303, 12.058], [7.33, 4.835, 12.047], [2.94, 3.722, 12.065], [4.45, 8.127, 12.113], [3.658, 11.924, 12.112], [7.548, 9.551, 13.803], [6.068, 11.204, 13.805], [2.438, 6.272, 13.795], [5.337, 2.986, 13.796], [3.165, 2.435, 13.8], [4.616, 6.8, 13.803], [3.896, 10.626, 13.808], [0.256, 5.724, 13.812], [6.804, 7.371, 13.814], [1.707, 10.098, 13.811], [4.627, 0.814, 13.815], [6.805, 1.347, 13.812], [0.977, 7.916, 13.813], [3.894, 4.631, 13.816], [1.698, 4.095, 13.824], [0.978, 1.896, 13.82], [3.157, 8.454, 13.821], [7.529, 3.528, 13.819], [2.416, 0.26, 13.833], [0.242, 11.729, 13.817], [5.363, 9.026, 13.834], [6.078, 5.183, 13.832], [5.884, 6.463, 15.605], [3.694, 5.917, 15.59], [1.511, 5.373, 15.606], [7.34, 4.821, 15.604], [6.613, 8.65, 15.607], [4.426, 8.104, 15.608], [2.239, 7.552, 15.603], [0.048, 7.011, 15.601], [5.153, 10.296, 15.606], [2.965, 9.742, 15.6], [0.78, 9.2, 15.603], [5.885, 0.448, 15.607], [3.692, 11.927, 15.605], [1.508, 11.382, 15.609], [7.335, 10.835, 15.598], [6.609, 2.632, 15.601], [4.421, 2.093, 15.592], [2.237, 1.542, 15.608], [0.048, 0.996, 15.602], [5.156, 4.276, 15.61], [2.964, 3.724, 15.606], [0.778, 3.185, 15.608], [4.62, 6.82, 17.392], [2.432, 6.274, 17.391], [0.246, 5.729, 17.394], [6.076, 5.181, 17.399], [5.348, 9.01, 17.402], [3.16, 8.458, 17.392], [0.974, 7.913, 17.394], [6.807, 7.367, 17.394], [3.89, 10.648, 17.392], [1.704, 10.102, 17.395], [7.536, 9.554, 17.389], [4.619, 0.805, 17.394], [2.431, 0.259, 17.398], [0.244, 11.738, 17.394], [6.078, 11.196, 17.394], [5.349, 2.994, 17.39], [3.161, 2.447, 17.39], [0.974, 1.901, 17.397], [6.805, 1.352, 17.393], [3.89, 4.631, 17.392], [1.703, 4.088, 17.398], [7.533, 3.538, 17.394], [5.885, 6.464, 19.182], [3.697, 5.919, 19.178], [1.511, 5.37, 19.187], [7.341, 4.82, 19.182], [6.613, 8.647, 19.185], [4.425, 8.101, 19.189], [2.24, 7.555, 19.178], [0.049, 7.011, 19.183], [5.155, 10.293, 19.188], [2.969, 9.744, 19.179], [0.783, 9.198, 19.185], [5.885, 0.446, 19.184], [3.694, 11.928, 19.182], [1.511, 11.383, 19.183], [7.341, 10.838, 19.179], [6.614, 2.637, 19.178], [4.426, 2.093, 19.179], [2.24, 1.542, 19.185], [0.052, 0.994, 19.184], [5.156, 4.274, 19.186], [2.966, 3.727, 19.181], [0.78, 3.182, 19.187], [4.622, 6.824, 20.976], [2.432, 6.276, 20.97], [0.246, 5.735, 20.974], [6.075, 5.183, 20.978], [5.346, 9.011, 20.989], [3.16, 8.457, 20.969], [0.97, 7.912, 20.976], [6.805, 7.365, 20.97], [3.895, 10.653, 20.972], [1.706, 10.104, 20.977], [7.538, 9.559, 20.968], [4.617, 0.808, 20.975], [2.432, 0.256, 20.975], [0.245, 11.738, 20.972], [6.078, 11.194, 20.973], [5.35, 2.994, 20.97], [3.164, 2.45, 20.968], [0.977, 1.906, 20.982], [6.806, 1.355, 20.97], [3.888, 4.63, 20.969], [1.7, 4.087, 20.98], [7.535, 3.537, 20.97]]}}], "notes_on_the_results": {"notes": ["in cell 1 the two interfaces together are rich in the semiconductor's anions, as the search could choose among a face's endings and add atoms; a real contact with fewer to draw on could have another barrier", "the search could add or remove atoms at the chemical potentials given, as if from a reservoir, and the interface energy includes what that gained; had the two crystals been their only source, with pure elements left over, the same cells would give 1.81 J/m², or less if those elements reacted in turn", "the calculated gap is 0.2 to 0.4 eV narrower than the measured one"]}, "run_times": ["structure search with the learned potential PET-MAD, 3 runs (180 to 266 atoms): 736 to 1,396 s each on 16 vCPUs (AMD EPYC, Intel Xeon).", "r²SCAN relaxation in our DFT code, 3 runs (180 to 266 atoms): 96 to 239 s each on 16 vCPUs (AMD EPYC).", "r²SCAN single point in our DFT code (182 atoms): 999 s on 16 vCPUs (AMD EPYC).", "r²SCAN single point in our DFT code, 2 runs (180 to 266 atoms): 164 to 218 s each on 16 vCPUs (AMD EPYC)."]}